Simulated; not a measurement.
{"formula": "BiGa3(BO3)4", "space_group": "R32", "property": "elastic stiffness", "method": {"name": "r²SCAN, from the stresses under strains of about 1% with the atoms relaxed, at 0 K", "program": "dft", "known_error": "In our tests of r²SCAN on semiconductors and insulators without moments, the bulk modulus was typically 6% from the measured one (167 crystals), and the shear modulus 4%, mostly too high (57)."}, "notes": ["The constants are the independent ones, in Voigt's notation, with x along a and y in the plane of a and b.", "The first three moduli are a polycrystal's, as Hill's means of Reuss's and Voigt's bounds, and they give the sound speeds and the Debye temperature. The hydrostatic bulk modulus is a single crystal's, in the limit of zero pressure. The minimum conductivity is Cahill's estimate of what vibrations alone would carry in the same solid fully disordered, at high temperature, and isn't the crystal's.", "An elastically stable crystal can still have unstable vibrations.", "The values leave out spin–orbit coupling.", "The remaining notes are on the crystal's structure and ground state.", "With spin–orbit coupling a gap in r²SCAN is usually too narrow, so it needn't be nearer the real one than the gap without."], "values": {"bulk_modulus_GPa": 192, "shear_modulus_GPa": 71.6, "young_modulus_GPa": 191, "poisson_ratio": 0.33, "elastically_stable": true, "elastic_constants_GPa": {"C11": 363, "C12": 205, "C13": 112, "C33": 230, "C44": 59.4, "C14": 13.8}, "density_g_per_cm3": 5.55, "hydrostatic_bulk_modulus_GPa": 182, "bulk_modulus_bounds_GPa": [182, 202], "shear_modulus_bounds_GPa": [68.6, 74.7], "universal_anisotropy_index": 0.56, "bulk_over_shear_modulus": 2.68, "young_moduli_along_x_y_z_GPa": [228, 228, 186], "linear_compressibilities_along_x_y_z_per_TPa": [1.12, 1.12, 3.26], "longitudinal_sound_speed_km_per_s": 7.19, "transverse_sound_speed_km_per_s": 3.59, "mean_sound_speed_km_per_s": 4.03, "debye_temperature_K": 561, "minimum_lattice_thermal_conductivity_W_per_m_K": 1.8}, "structure": {"cell": {"a": 9.512, "c": 7.479}, "sites": [["Bi", "3a", 0, 0, 0], ["Ga", "9d", 0.5529, 0, 0], ["B", "3b", 0, 0, 0.5], ["B", "9e", 0.4455, 0, 0.5], ["O", "9e", 0.5905, 0, 0.5], ["O", "9e", 0.8545, 0, 0.5], ["O", "18f", 0.0285, 0.2165, 0.1867]], "relaxed_in": "r²SCAN", "starting_structure": "a calculated one from the Alexandria database"}, "ground_state": {"method": "r²SCAN", "program": "dft", "energy_above_hull_meV_per_atom": 8, "magnetic_order": "none"}, "notes_on_the_results": {"notes": ["The remaining notes are on the crystal's structure and ground state.", "Without spin–orbit coupling, a wide gap in r²SCAN of an oxide of Bi is typically within about 10% of the measured edge of absorption."]}, "run_times": {"this_property": ["r²SCAN relaxation in a fixed cell for the elastic constants, 5 runs (20 atoms, 100 k-points): from 10 s (2 steps) to 23 s (5 steps) on 16 vCPUs (AMD EPYC), summing to 95 s."]}}